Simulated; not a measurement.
{"formula": "Zr4Ti2Zn3C3", "space_group": "C2/c", "property": "orbital make-up of the electronic states", "method": {"name": "r²SCAN, with Löwdin's projections of the states", "program": "our DFT code", "known_error": "In our tests on 61 crystals, our DFT code and VASP agreed within 0.05 eV on a centre and 1 point on a share nine times in ten, but another choice of orbitals often changes a share by 10 to 60% of itself, and typically moves a centre by 0.1 eV, or by 0.3 for an early metal's d and 0.7 for a metal's p."}, "notes": ["Our DFT code projects the states on free atoms' orbitals, made orthogonal by Löwdin's method, and our own script averages over energy, so counts and shares are approximate.", "A shell's centre is the mean energy of the middle 80% of its filled states, over all its element's atoms, and its marks are the means around their 10% and 90% points. Its count includes its share of the bonds, so a formally empty shell has one too.", "In our tests against measurement (in arXiv:1505.05245 and arXiv:2007.11150), r²SCAN put the d states of Zn and Cd 1.6 to 3.2 eV too high.", "Energies are from the Fermi level, and states are counted down to −17 eV. A shell may have gaps between its marks, so its centre is a mean and needn't be a level. Weight in a distant band can pull a mark far out, and the centre too.", "Densities of states are of both spins, and are converged to about 5%, except beside narrow peaks and in dips. Those at the Fermi level are averaged over about 0.1 eV, so beside a steep edge they take in its tail.", "The rest of the states lies in shells that aren't named, such as most elements' outer s, or in no orbital, as between the atoms. Most metals' empty p shells aren't projected on, so their neighbours' counts and shares take in part of that weight."], "structure": {"cell": {"a": 9.719, "b": 5.609, "c": 14.137, "beta": 103.49}, "sites": [["Zr", "8f", 0.1167, 0.079, 0.0969], ["Zr", "8f", 0.2147, 0.0854, 0.4029], ["Ti", "8f", 0.0599, 0.4146, 0.9244], ["Zn", "4e", 0, 0.848, 0.25], ["Zn", "8f", 0.1321, 0.4518, 0.2501], ["C", "4c", 0.25, 0.25, 0], ["C", "8f", 0.0815, 0.2556, 0.5]], "relaxed_in": "r²SCAN", "starting_structure": "a calculated one from the Open Quantum Materials Database"}, "values": {"filled_shells": {"Zr 4d": {"electrons_per_atom": 3.1, "centre_eV": -2.27, "lower_mark_eV": null, "upper_mark_eV": -0.4}, "Ti 3d": {"electrons_per_atom": 2.8, "centre_eV": -1.97, "lower_mark_eV": null, "upper_mark_eV": -0.2}, "Zn 3d": {"electrons_per_atom": 9.9, "centre_eV": -6.98, "lower_mark_eV": -7.4, "upper_mark_eV": -6.7}, "C 2p": {"electrons_per_atom": 3.3, "centre_eV": -3.17, "lower_mark_eV": -4.4, "upper_mark_eV": -2.1}}, "states_at_the_fermi_level_per_eV_per_atom": 0.54, "mean_states_per_eV_per_atom_in_ranges_from_the_fermi_level": {"−1.5 to 0 eV": 0.66, "−0.3 to 0 eV": 0.61, "0 to 0.3 eV": 0.46, "0 to 1.5 eV": 0.44}, "shares_at_the_fermi_level_percent": {"Zr 4d": 39, "Ti 3d": 32, "C 2p": 5, "Zn 3d": 1, "the rest": 23}, "states_at_the_fermi_level_per_eV_per_atom_of_its_element": {"Zr 4d": 0.64, "Ti 3d": 1.04, "Zn 3d": 0.014, "C 2p": 0.11}}, "ground_state": {"method": "r²SCAN", "program": "our DFT code", "energy_above_hull_meV_per_atom": 76, "magnetic_order": "none"}, "notes_on_the_results": {"notes": ["Part of Zr 4d lies far down, among the s bands, which pull its lower mark down to −6.8 eV, so that isn't given as a value.", "Part of Ti 3d lies far down, among the s bands, which pull its lower mark down to −5.9 eV, so that isn't given as a value.", "Within 1.5 eV of the Fermi level the density of states, per eV and atom and averaged over about 0.1 eV, is highest (1.01) at −0.95 eV. It stays above half of that from −1.18 to +0.08 eV. Within 1.5 eV of the Fermi level it is lowest (0.14) at the lower end of that range."]}, "run_times": {"this_property": ["Our DFT code, r²SCAN single point with density of states (24 atoms, 8×8×8 k-mesh, 14×14×14 k-mesh for the density of states): 7.8 min on 16 vCPUs (Intel Xeon)."]}}